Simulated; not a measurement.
{"material": "MgEr on BAs(001)", "family": "metallic compounds on III–V and II–VI semiconductors", "design": {"semiconductor": "BAs", "face": "(001)", "contact": "MgEr"}, "name": "MgEr on BAs(001)", "semiconductor": "BAs", "semiconductor_face": "(001)", "contact": "MgEr", "contact_structure": "relaxed from COD 1524576", "contact_space_group": "Pm-3m", "spin": "none, so any magnetic order is left out", "terminating_element": null, "segregated_element": null, "method": "Periodic cells of alternating semiconductor and contact, each with two interfaces and its own orientation of the contact, which takes the strain. The learned potential PET-MAD chose each cell's endings and arrangement. Our DFT code then relaxed all but the semiconductor's middle in r²SCAN (PAW, 480 eV). A barrier joins r²SCAN's Fermi level to the bulk's HSE06 band edges through the electrostatic potential in that middle, with spin–orbit coupling in the valence edge. It and the interface energy are means of the cell's two interfaces. The interface energy is against the bulk semiconductor and the strained contact, whose strain energy is the learned potential's, at the chemical potentials given, and against the pure element for any added atoms. A relaxation has settled once its forces are under 0.12 eV/Å and the next step promises under 0.03 eV, or once they are under 0.35 eV/Å and two steps have gained under 0.03 eV.", "check_against_measurements": {"summary": "This method failed its comparison with measurements on such contacts. Against 47 published barriers of cleanly laid contacts on III–V crystals, nearly all pure metals and two on an antimony-covered face, it was 0.30 eV off (root mean square), and 0.19 eV too low on average. The difference between two contacts on one crystal was 0.22 eV off, which is worse than the 0.17 eV of predicting none, though the difference between two semiconductors under one metal did beat that. These compounds, the ordered alloys and interface energies are unchecked. So these values are this method's, and aren't known to be a real contact's.", "properties": {}}, "known_limit": "Where our DFT code holds a lanthanide's 4f shell in the core, it uses pslibrary's PAW files with an added f projector. That projector was set by agreement with VASP, so a repeat in VASP isn't wholly independent.", "notes": ["arsenic's chemical potential is against its layers as r²SCAN relaxed them, which lie much further apart than in grey arsenic", "the 4f electrons of Er are held in the core, as for a trivalent atom", "every interface is clean and at 0 K; the search lets the outer 3 to 4 Å of each crystal mix, which for a reactive metal can take up most or all of the contact, as that may be only 11 Å thick", "the search is short and can miss the lowest arrangement, and the barriers have no image lowering or band bending", "the k-mesh is shifted to leave out the zone's centre, so states at a band's very edge aren't sampled; a negative barrier means that the Fermi level lies in the band, and its size is rough", "VASP supplied the band edges' small steps from the k-mesh to the true extrema, and the spin–orbit shift", "the learned potential was given Y in place of Er"], "caution": "Some of these results are doubtful; see the notes after them.", "electron_barrier_eV": 1.17, "hole_barrier_eV": 0.59, "hse06_band_gap_eV": 1.76, "interface_energy_J_per_m2": -1.44, "values_are": "means over the cells", "cells_without_a_result": 0, "barrier_standard_error_eV": 0.24, "barrier_standard_error_is": "from the difference between a cell's two interfaces", "chemical_potentials_against_the_elements_eV": {"B": -0.1, "As": -0.1, "Mg": -0.09, "Er": -0.09}, "cells": [{"contact_face": "(100)", "contact_strains_percent": [0.6, 0.6], "area_angstrom2": 57.3, "formula": "As49B40Er15Mg12", "electron_barrier_eV": 1.17, "hole_barrier_eV": 0.59, "interface_energy_J_per_m2": -1.44, "rough_electron_barriers_at_the_semiconductors_upper_and_lower_faces_from_the_field_in_its_middle_eV": [1.41, 0.93], "k_mesh": [4, 4, 1], "largest_force_eV_per_angstrom": 0.117, "relaxation_settled": true, "thickest_mixed_layer_angstrom": 2.1, "contact_atoms": 27, "contact_atoms_over_3.6_angstrom_from_the_semiconductors": 7, "structure_from_the_learned_potential": {"lattice_angstrom": [[3.384, 6.769, 0.0], [-6.769, 3.384, 0.0], [1.358, -2.802, 35.685]], "species": ["Mg", "Mg", "Mg", "Mg", "As", "As", "Er", "Er", "Er", "Er", "As", "As", "As", "As", "As", "B", "B", "B", "B", "B", "As", "As", "As", "As", "As", "B", "B", "B", "B", "B", "As", "As", "As", "As", "As", "B", "B", "B", "B", "B", "As", "As", "As", "As", "As", "B", "B", "B", "B", "B", "As", "As", "As", "As", "As", "B", "B", "B", "B", "B", "As", "As", "As", "As", "As", "B", "B", "B", "B", "B", "As", "As", "As", "As", "As", "B", "B", "B", "B", "B", "As", "As", "As", "As", "As", "B", "B", "B", "B", "B", "As", "As", "As", "As", "As", "Er", "Er", "Er", "As", "As", "Mg", "Mg", "Mg", "Mg", "Er", "Er", "Er", "Er", "Mg", "Mg", "Mg", "Mg", "Er", "Er", "Er", "Er"], "cartesian_positions_angstrom": [[3.327, 5.514, -13.376], [0.786, 1.765, -13.446], [-0.426, 7.805, -13.406], [-1.81, 3.523, -13.161], [-3.503, 5.587, -12.718], [0.636, 5.516, -12.675], [-4.532, 3.326, -11.016], [1.573, 3.599, -10.785], [-1.454, 0.76, -10.988], [-1.621, 6.317, -10.66], [-3.45, 4.976, -9.007], [-0.009, 8.293, -9.035], [-0.016, 4.834, -8.85], [-3.375, 8.635, -9.201], [0.051, 1.978, -8.899], [-1.759, 5.058, -7.754], [1.736, 5.06, -7.776], [-1.704, 1.683, -7.798], [-5.054, 5.113, -7.713], [-1.715, 8.46, -7.846], [-1.741, 3.364, -6.565], [1.724, 6.77, -6.594], [-1.722, 6.777, -6.596], [-5.016, 6.788, -6.522], [-5.088, 3.367, -6.584], [-0.001, 6.776, -5.421], [-3.407, 3.368, -5.372], [-3.364, 6.77, -5.342], [-6.766, 3.372, -5.379], [-0.006, 3.388, -5.402], [-3.388, 1.682, -4.184], [-3.381, 5.063, -4.185], [-3.379, 8.459, -4.169], [0.007, 1.695, -4.194], [-0.006, 5.081, -4.207], [1.692, 5.077, -2.992], [-1.692, 1.692, -2.992], [-1.692, 5.077, -2.992], [-1.692, 8.461, -2.992], [-5.077, 5.077, -2.992], [1.692, 6.769, -1.795], [-1.692, 3.384, -1.795], [-1.692, 6.769, -1.795], [-5.077, 3.384, -1.795], [1.692, 3.384, -1.795], [-3.384, 6.769, -0.598], [-6.769, 3.384, -0.598], [0.0, 3.384, -0.598], [0.0, 6.769, -0.598], [-3.384, 3.384, -0.598], [-3.384, 8.461, 0.598], [0.0, 1.692, 0.598], [0.0, 5.077, 0.598], [-3.384, 1.692, 0.598], [-3.384, 5.077, 0.598], [-1.692, 5.077, 1.795], [-1.692, 8.461, 1.795], [-5.077, 5.077, 1.795], [1.692, 5.077, 1.795], [-1.692, 1.692, 1.795], [-1.692, 6.769, 2.992], [-5.077, 3.384, 2.992], [-5.077, 6.769, 2.992], [1.692, 6.769, 2.992], [-1.692, 3.384, 2.992], [-0.0, 3.383, 4.188], [-0.003, 6.757, 4.193], [-3.384, 3.381, 4.185], [-3.385, 6.771, 4.19], [-3.385, 10.158, 4.19], [0.006, 5.064, 5.397], [-3.384, 1.686, 5.38], [-3.391, 5.075, 5.378], [-3.39, 8.469, 5.39], [0.003, 1.698, 5.388], [-5.07, 5.088, 6.582], [-1.7, 5.056, 6.57], [-1.694, 1.682, 6.581], [-1.694, 8.465, 6.581], [1.693, 5.078, 6.611], [-1.7, 6.754, 7.742], [-5.074, 3.409, 7.761], [-1.722, 3.357, 7.767], [-5.042, 6.766, 7.799], [1.684, 6.78, 7.804], [-0.019, 3.365, 8.918], [-0.039, 6.791, 8.976], [-3.373, 10.144, 8.985], [-3.41, 3.391, 9.008], [-3.325, 6.75, 9.008], [-0.007, 5.045, 10.076], [-3.088, 8.431, 10.204], [-0.016, 1.728, 10.208], [-3.321, 5.067, 10.229], [-0.372, 8.496, 10.264], [1.644, 6.609, 11.649], [-1.403, 3.758, 12.08], [-5.111, 4.756, 12.435], [-0.311, 6.048, 13.739], [-2.997, 9.34, 13.796], [-3.756, 2.186, 14.053], [-2.788, 6.434, 14.185], [1.228, 4.102, 14.42], [-0.877, 1.317, 14.577], [-4.904, 5.03, 16.208], [-1.636, 3.832, 16.029], [-3.205, 8.64, 16.562], [0.114, 6.867, 16.484], [0.906, 4.199, 18.164], [-2.48, 5.959, 18.31], [-0.71, 1.243, 18.146], [-3.945, 2.779, 18.302], [-4.932, 5.206, 20.274], [-1.48, 3.517, 20.313], [-3.375, 8.65, 20.073], [0.134, 6.981, 20.085]]}, "structure_relaxed_in_r2scan": {"lattice_angstrom": [[3.384, 6.769, 0.0], [-6.769, 3.384, 0.0], [1.335, -2.83, 35.47]], "species": ["Mg", "Mg", "Mg", "Mg", "As", "As", "Er", "Er", "Er", "Er", "As", "As", "As", "As", "As", "B", "B", "B", "B", "B", "As", "As", "As", "As", "As", "B", "B", "B", "B", "B", "As", "As", "As", "As", "As", "B", "B", "B", "B", "B", "As", "As", "As", "As", "As", "B", "B", "B", "B", "B", "As", "As", "As", "As", "As", "B", "B", "B", "B", "B", "As", "As", "As", "As", "As", "B", "B", "B", "B", "B", "As", "As", "As", "As", "As", "B", "B", "B", "B", "B", "As", "As", "As", "As", "As", "B", "B", "B", "B", "B", "As", "As", "As", "As", "As", "Er", "Er", "Er", "As", "As", "Mg", "Mg", "Mg", "Mg", "Er", "Er", "Er", "Er", "Mg", "Mg", "Mg", "Mg", "Er", "Er", "Er", "Er"], "cartesian_positions_angstrom": [[3.324, 5.519, -13.385], [0.808, 1.815, -13.391], [-0.398, 7.738, -13.385], [-1.757, 3.508, -13.125], [-3.46, 5.595, -12.677], [0.679, 5.486, -12.57], [-4.448, 3.309, -11.068], [1.595, 3.569, -10.701], [-1.436, 0.771, -10.964], [-1.606, 6.339, -10.646], [-3.459, 5.007, -9.008], [0.003, 8.319, -9.051], [-0.022, 4.887, -8.865], [-3.368, 8.644, -9.211], [0.044, 1.949, -8.906], [-1.758, 5.054, -7.767], [1.733, 5.068, -7.806], [-1.704, 1.696, -7.803], [-5.065, 5.11, -7.726], [-1.716, 8.463, -7.872], [-1.737, 3.371, -6.567], [1.71, 6.769, -6.607], [-1.725, 6.775, -6.608], [-5.033, 6.791, -6.548], [-5.087, 3.373, -6.6], [-0.007, 6.774, -5.42], [-3.409, 3.374, -5.374], [-3.371, 6.774, -5.354], [-6.768, 3.371, -5.391], [-0.004, 3.392, -5.397], [-3.389, 1.684, -4.191], [-3.386, 5.072, -4.179], [-3.381, 8.466, -4.175], [0.002, 1.692, -4.197], [-0.007, 5.083, -4.2], [1.692, 5.077, -2.992], [-1.692, 1.692, -2.992], [-1.692, 5.077, -2.992], [-1.692, 8.461, -2.992], [-5.077, 5.077, -2.992], [1.692, 6.769, -1.795], [-1.692, 3.384, -1.795], [-1.692, 6.769, -1.795], [-5.077, 3.384, -1.795], [1.692, 3.384, -1.795], [-3.384, 6.769, -0.598], [-6.769, 3.384, -0.598], [0.0, 3.384, -0.598], [0.0, 6.769, -0.598], [-3.384, 3.384, -0.598], [-3.384, 8.461, 0.598], [0.0, 1.692, 0.598], [0.0, 5.077, 0.598], [-3.384, 1.692, 0.598], [-3.384, 5.077, 0.598], [-1.692, 5.077, 1.795], [-1.692, 8.461, 1.795], [-5.077, 5.077, 1.795], [1.692, 5.077, 1.795], [-1.692, 1.692, 1.795], [-1.692, 6.769, 2.992], [-5.077, 3.384, 2.992], [-5.077, 6.769, 2.992], [1.692, 6.769, 2.992], [-1.692, 3.384, 2.992], [0.002, 3.382, 4.186], [-0.002, 6.764, 4.194], [-3.384, 3.38, 4.186], [-3.385, 6.771, 4.189], [-3.384, 10.154, 4.192], [0.002, 5.064, 5.394], [-3.387, 1.69, 5.39], [-3.382, 5.075, 5.378], [-3.389, 8.463, 5.398], [0.003, 1.696, 5.387], [-5.064, 5.085, 6.578], [-1.697, 5.056, 6.58], [-1.69, 1.686, 6.58], [-1.696, 8.465, 6.598], [1.687, 5.07, 6.609], [-1.696, 6.747, 7.769], [-5.078, 3.415, 7.787], [-1.716, 3.36, 7.785], [-5.046, 6.751, 7.809], [1.688, 6.779, 7.796], [-0.01, 3.362, 8.956], [-0.023, 6.794, 8.994], [-3.382, 10.13, 9.002], [-3.406, 3.376, 9.025], [-3.332, 6.752, 9.023], [0.047, 5.052, 10.099], [-3.122, 8.436, 10.219], [-0.108, 1.715, 10.229], [-3.351, 5.059, 10.243], [-0.318, 8.479, 10.268], [1.655, 6.594, 11.685], [-1.392, 3.793, 12.03], [-5.087, 4.812, 12.404], [-0.328, 6.01, 13.73], [-2.935, 9.437, 13.753], [-3.725, 2.237, 14.069], [-2.797, 6.455, 14.151], [1.191, 4.07, 14.415], [-0.854, 1.351, 14.599], [-4.868, 5.065, 16.186], [-1.652, 3.833, 16.037], [-3.198, 8.641, 16.448], [0.083, 6.872, 16.431], [0.906, 4.222, 18.093], [-2.462, 5.997, 18.268], [-0.708, 1.223, 18.028], [-3.987, 2.759, 18.213], [-4.953, 5.218, 20.156], [-1.513, 3.487, 20.145], [-3.368, 8.672, 19.915], [0.157, 6.974, 19.986]]}}], "notes_on_the_results": {"notes": ["in cell 1 the two interfaces together are rich in the semiconductor's anions, as the search could choose among a face's endings and add atoms; a real contact with fewer to draw on could have another barrier", "the chemical potentials given are in the middle of the range that the two crystals allow; the search could add or remove atoms at those, as if from a reservoir, and the interface energy includes what that gained; had the two crystals been their only source, with pure elements left over, the same cells would give about −1.3 J/m², or less if those elements reacted in turn", "in its cell the two crystals have mixed, so the interface isn't abrupt: the barrier there is that of the mixed layer found, and not of the contact's own crystal and face, and the interface energy includes the heat of that reaction, as far as this thin cell and short search let it go"]}, "run_times": ["structure search with the learned potential PET-MAD (116 atoms): 523 s on 16 vCPUs (Intel Xeon).", "r²SCAN relaxation in our DFT code (116 atoms): 69 s on 16 vCPUs (AMD EPYC).", "r²SCAN single point in our DFT code (116 atoms): 468 s on 16 vCPUs (AMD EPYC)."]}